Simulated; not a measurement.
{"formula": "Rb2USi3O9", "space_group": "P6_3/m", "property": "effective masses", "method": {"name": "r²SCAN+U without spin–orbit coupling or phonons, as the bare bands' conductivity masses, averaged over each edge's carriers at 300 K", "program": "The DFT code and BoltzTraP2 26.3.1"}, "notes": ["A carrier's mass is the harmonic mean over directions.", "The distance to the next band is the least at one k-point, among the states within 0.1 eV of the edge.", "The moments are held in their order, which a real crystal may have lost at 300 K. Another order, even of nearly the same energy, can halve or double a heavy mass.", "Values are capped at 50 mₑ. A heavier mass is only rough, and the interpolation's noise can make it far too light.", "These masses can depend strongly on the U, and with the same U two codes differed by a quarter in one of our tests. Real carriers in such a crystal may hop as small polarons, which are left out.", "In reality an actinide's 5f bands are much changed by spin–orbit coupling and by correlation, which are left out, so the figures for any edge that is made of them are only a rough guide.", "The remaining notes are on the crystal's structure and ground state.", "The ground state's moments on uranium are the spins alone, without the orbital moments that spin–orbit coupling brings. The real moments on uranium, and their order, may be quite different, or they may vanish.", "In our tests on UO₂, CeO₂ and CeF₃, the gap in r²SCAN+U was about 1 to 3 eV too narrow (against the measured gaps in Chen and Kaltsoyannis, J. Phys. Chem. C 126, 11426, 2022; Lukens et al., Chemical Science, 2023; and Itoh et al., Journal of Luminescence, 2009).", "With spin–orbit coupling a gap in r²SCAN+U is usually too narrow, so it needn't be nearer the real one than the gap without.", "r²SCAN+U can choose the wrong magnetic order, or give one to a crystal that really has none."], "caution": "Some of these results are doubtful; see the notes after them.", "values": {"electron_mass_mₑ": "over 50", "electron_masses_by_direction_mₑ": {"in the ab plane": "over 50", "along c": "over 50"}, "electron_density_of_states_mass_mₑ": 34, "effective_density_of_conduction_states_at_300_K_per_cm3": 5e+21, "conduction_bottom_at": "M", "distance_to_the_next_conduction_band_of_its_spin_eV": 0.0, "hole_mass_mₑ": "over 50", "hole_masses_by_direction_mₑ": {"in the ab plane": "over 50", "along c": "over 50"}, "hole_density_of_states_mass_mₑ": 28, "effective_density_of_valence_states_at_300_K_per_cm3": 3.7e+21, "valence_top_at": "A", "distance_to_the_next_valence_band_of_its_spin_eV": 0.24}, "structure": {"cell": {"a": 7.224, "c": 10.643}, "sites": [["Rb", "4f", "1/3", "2/3", 0.0573], ["U", "2b", 0, 0, 0], ["Si", "6h", 0.3968, 0.1324, 0.25], ["O", "6h", 0.4917, 0.3926, 0.25], ["O", "12i", 0.0287, 0.7603, 0.6222]], "relaxed_in": "r²SCAN+U (U = 1 eV on uranium)", "starting_structure": "a guess, made by putting other elements into another crystal's structure, and relaxing or resizing it with learned potentials"}, "ground_state": {"method": "r²SCAN+U", "program": "dft", "energy_above_hull_meV_per_atom": 0, "magnetic_order": "antiferromagnetic", "kind_of_order_is_decided_in_this_method": false}, "notes_on_the_results": {"notes": ["Electrons, whose edge lies at M: 210 mₑ in the ab plane and 3100 along c, with a harmonic mean of 300. Their density-of-states mass, with all bands and valleys, is 34.2 mₑ. At the edge's own wavevector, the next band of its spin lies 0.02 eV higher. Among the states within 0.1 eV of the edge, that vertical distance falls to zero.", "The valence band comes within 0.02 eV of its top at M too.", "Holes, whose edge lies at A: 7900 mₑ in the ab plane and 21000 along c, with a harmonic mean of 10000. Their band comes within 0.02 eV of that edge at M, where the gap counts as direct. Their density-of-states mass, with all bands and valleys, is 28.1 mₑ. At the edge's own wavevector, the next band of its spin lies 0.25 eV lower. Among the states within 0.1 eV of the edge, that vertical distance falls to about 0.24 eV.", "HSE06 puts the conduction bottom at Γ, so the electrons' masses may differ from these.", "HSE06 puts the valence top at Γ, so the holes' masses may differ from these.", "A check of the slopes at some points suggests that the interpolation makes the electrons about 9% too light.", "The remaining notes are on the crystal's structure and ground state.", "The magnetic order is undecided, since the lowest states are too close to rank with confidence.", "The gap depends on the order: in r²SCAN+U and on the same k-points, another state, with a net moment of 2.0 μB per formula unit, has a gap that is 0.11 eV narrower."], "on_the_method": {"known_error": "We have no test on magnets or on bands as narrow as its electrons' and holes', whose masses depend strongly on the functional and the U, and whose real carriers often hop as small polarons."}}, "run_times": {"this_property": ["r²SCAN+U single point with band energies, 5 runs (30 atoms, 100 k-points, spin-polarised): from 38 s (bands at 30 k-points) to 5.3 min (bands at 320 k-points) on 16 vCPUs, summing to 13 min.", "BoltzTraP2, band interpolation and Boltzmann transport (30 atoms, 12 bands, 30 irreducible k-points): 4 s on 4 vCPUs (AMD EPYC).", "Together these used 3.5 vCPU-hours."]}}